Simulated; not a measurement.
{"formula": "Ti5Ni6Al", "space_group": "Immm", "property": "magnetic ground state among collinear orders", "method": {"name": "r²SCAN", "program": "dft", "known_error": "On metals with no moment on V to Ni or in an f shell in our tests, it told rightly whether a magnet has a net moment or is an antiferromagnet in 4 of 7, gave moments to 7 of 18 that have no magnetic order, and made weak magnets' moments several times too large. Its competing phases and elements may have used any of our builds. Put on one zero, their energies agreed within 0.13 meV per atom in nine of ten, but about one magnetic run in fifty ended in another state."}, "notes": ["The moments are spins alone, and a site's is that within a sphere whose radius is about 0.4 of its atom's shortest bond.", "A label such as Ti1 counts that element's sites, in the structure's order.", "Plain r²SCAN's moments in the antiferromagnetic metals that we tested were about right where the measured ones are large, but 1 to 2 μB too high where those are about 2 μB or less. Plain r²SCAN also gives moments, small or large, to many metals that have no magnetic order."], "caution": "Some of these results are doubtful; see the notes after them.", "structure": {"cell": {"a": 4.064, "b": 6.437, "c": 11.963}, "sites": [["Ti", "2a", 0, 0, 0], ["Ti", "4i", 0, 0, 0.324], ["Ti", "4j", 0.5, 0, 0.1494], ["Ni", "4h", 0, 0.2149, 0.5], ["Ni", "8l", 0, 0.276, 0.1715], ["Al", "2d", 0.5, 0, 0.5]], "relaxed_in": "r²SCAN", "starting_structure": "a calculated one from the Alexandria database"}, "values": {"magnetic_order": "antiferromagnetic", "kind_of_order_is_decided_in_this_method": false, "net_moment_μB_per_formula_unit": 0.0, "site_moments_μB": {"Ti1": [0.7, -0.7], "Ti3": [0.36, -0.36], "Ni1": [0.14, -0.14], "Ni2": [0.09, -0.09]}, "list_of_orders": [{"order": "the ground state's order (spins opposed in none of the Ti1–Ti1 pairs at 4.06 Å, all of the Ti3–Ti3 pairs at 4.50 Å and none of the Ti1–Ti1 pairs at 6.44 Å)", "energy_meV_per_magnetic_atom": -1.0}, {"order": "spins opposed in none of the Ti1–Ti1 pairs at 4.06 Å, half of the Ti3–Ti3 pairs at 4.50 Å and all of the Ti1–Ti1 pairs at 6.44 Å", "energy_meV_per_magnetic_atom": -0.3}, {"order": "parallel spins", "energy_meV_per_magnetic_atom": 0}]}, "ground_state": {"method": "r²SCAN", "program": "dft", "energy_above_hull_meV_per_atom": 49}, "notes_on_the_results": {"notes": ["By their coarse meshes of k-points, the list's energies can be several meV off.", "The magnetic order is undecided, since the lowest states are too close to rank with confidence. One of them has a net moment of 1.9 μB per formula unit, and the values are for another. Spins are parallel out to 4.06 Å, and opposed in all of the Ti3–Ti3 pairs at 4.50 Å and in all of the Ti1–Ti3 pairs at 5.29 Å. The spins form alternating (010) layers, 3.2 Å apart.", "This is the lowest state found from 13 collinear starts. The list's distances and energies, per magnetic atom, are from rougher runs with fewer k-points, on the structure relaxed from parallel spins. With the full k-points, and relaxed only where that promised a gain, this state lies 3.4 meV per magnetic atom below parallel spins. Relaxing this order promised next to no gain, so its structure is the one to which the parallel start relaxed. The list leaves out further states, from +19.8 up. The atoms that count as magnetic here are 3/5 of the Ti."]}}